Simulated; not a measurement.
{"formula": "Ta4Cr3Mn", "space_group": "P4/mmm", "property": "relaxed structure and formation energy", "method": {"name": "r²SCAN", "program": "our DFT code", "known_error": "On magnetic metals in our tests, it missed measured formation enthalpies by 0.08 eV per atom and volumes by 2% on average. Its competing phases and elements may have used any of our builds. Put on one zero, their energies agreed within 0.13 meV per atom in nine of ten, but about one magnetic run in fifty ended in another state."}, "notes": ["A learned potential took the relaxation's first steps, and DFT finished it. No distortion of lower symmetry was looked for, except any that an order of spins or orbitals brings, so the crystal may be unstable against one.", "The values with spin–orbit coupling rest on a further run, with no atom moved and the spins started along c. All the others leave it out. In our tests on six compounds, our DFT code and VASP differed by 0.01 eV per atom on average in the coupling's effect on the formation energy.", "The hull is built from a list of measured and predicted phases of these elements, in the same method. Most of those were relaxed by a learned potential and then loosely by DFT, which in a few left the potential's cell as it was.", "In our tests the cohesive energies of 22 transition metals missed by 0.4 eV per atom on average, and a compound carries its elements' errors in proportion.", "The states at the Fermi level are averaged over about 0.1 eV.", "A label such as Ta1 counts that element's sites, in the structure's order.", "The formation energy is relative to bcc Ta, antiferromagnetic bcc Cr and antiferromagnetic δ-Mn (lower in r²SCAN than its usual form).", "Our list of phases has no other structure of this formula, so none was compared.", "r²SCAN puts the magnetic metals Cr, Fe and Co too low in energy beside many of their compounds, so one that has been made can seem unstable, most of all where that element is among its competing phases. In our tests, the formation energies of CoSb, Co₂P, Zr₂Co, HfCo₂, FeGe, FeSi and Cr₃Si lay about 0.1 to 0.2 eV per atom above measured ones, but those of Pt's alloys with Cr or Fe (CrPt₃, FePt, FePt₃ and Fe₃Pt) lay about as far below.", "r²SCAN can give a metal moments that are too large, or that the real one lacks, and can choose the wrong order."], "caution": "Some of these results are doubtful; see the notes after them.", "values": {"formation_energy_eV_per_atom": 0.027, "energy_above_hull_meV_per_atom": 64, "cohesive_energy_eV_per_atom": 5.66, "band_gap_eV": 0.0, "states_at_fermi_level_per_eV_per_atom": 0.66, "unenhanced_sommerfeld_coefficient_mJ_per_K2_per_mol_of_atoms": 1.55, "density_g_per_cm3": 13.24, "volume_Å3_per_atom": 14.65, "magnetic_order": "antiferromagnetic", "kind_of_order_is_decided_in_this_method": false, "net_moment_μB_per_formula_unit": 0.0, "formation_energy_with_spin_orbit_eV_per_atom": 0.013, "band_gap_with_spin_orbit_eV": 0.0, "states_at_fermi_level_with_spin_orbit_per_eV_per_atom": 0.65, "dimensions_of_bonding": 3, "is_polar": false, "nearest_neighbours_Å": {"Ta–Mn": 2.65, "Ta–Cr": 2.67}, "neighbours": {"Ta1": "8 Cr (4 at 2.67 and 4 at 2.68 Å) and 6 Ta (4 at 3.08, 1 at 3.11 and 1 at 3.12 Å)", "Ta2": "4 Mn at 2.65 Å, 4 Cr at 2.68 Å and 6 Ta (1 at 3.03, 4 at 3.08 and 1 at 3.11 Å)", "Cr1": "8 Ta at 2.68 Å and 6 Cr (4 at 3.08 and 2 at 3.10 Å)", "Cr2": "8 Ta (4 at 2.67 and 4 at 2.68 Å), 1 Mn at 3.08 Å and 5 Cr (4 at 3.08 and 1 at 3.10 Å)", "Mn": "8 Ta at 2.65 Å, 2 Cr at 3.08 Å and 4 Mn at 3.08 Å"}, "lowest_mixture_of_other_formulas": [{"formula": "Ta", "space_group": "P-42_1m", "share_of_atoms": 0.375, "formation_energy_eV_per_atom": -0.01, "lies_below_the_elements_reference": true, "structure_is_from": "the Materials Project"}, {"formula": "Cr", "share_of_atoms": 0.375}, {"formula": "TaMn", "space_group": "Pm-3m", "share_of_atoms": 0.25, "formation_energy_eV_per_atom": -0.131, "structure_is_by_analogy": true}], "energy_above_that_mixture_meV_per_atom": 64}, "structure": {"cell": {"a": 3.079, "c": 12.365}, "sites": [["Ta", "2g", 0, 0, 0.1263], ["Ta", "2g", 0, 0, 0.3776], ["Cr", "1c", 0.5, 0.5, 0], ["Cr", "2h", 0.5, 0.5, 0.2511], ["Mn", "1d", 0.5, 0.5, 0.5]], "relaxed_in": "r²SCAN", "before_relaxation": {"source": "a calculated one from the Alexandria database", "space_group": "P4/mmm", "cell": {"a": 3.087, "c": 12.376}, "sites": [["Ta", "2g", 0, 0, 0.126], ["Ta", "2g", 0, 0, 0.3765], ["Cr", "1c", 0.5, 0.5, 0], ["Cr", "2h", 0.5, 0.5, 0.2513], ["Mn", "1d", 0.5, 0.5, 0.5]]}}, "notes_on_the_results": {"notes": ["The magnetic order is undecided, since the lowest states are too close to rank with confidence."]}, "run_times": {"relaxation_and_ground_state": ["The learned potential PET-OMat, first guess at the structure, which DFT may not use (8 atoms): 12 s on 4 vCPUs (AMD EPYC).", "Our DFT code, r²SCAN single point, 15 runs: from 8 s (8 atoms, 256 k-points, light settings) to 49 s (8 atoms, 768 k-points, spin-polarised) on 4 vCPUs (AMD EPYC), summing to 5.6 min.", "Our DFT code, r²SCAN single point, 5 runs (16 atoms, spin-polarised): from 13 s to 51 s (both of those: 128 k-points, light settings) on 16 vCPUs, summing to 2.5 min.", "Our DFT code, r²SCAN relaxation, 6 runs (spin-polarised): from 11 s (8 atoms, 324 k-points, 5 steps) to 32 s (16 atoms, 392 k-points, 4 steps) on 16 vCPUs (AMD EPYC), summing to 98 s.", "Our DFT code, r²SCAN single point, 7 runs (spin-polarised, light settings): from 34 s (8 atoms, 256 k-points) to 4.3 min (16 atoms, 128 k-points) on 4 vCPUs (AMD EPYC), summing to 12 min.", "Our DFT code, r²SCAN single point (16 atoms, 128 k-points, spin-polarised, light settings): 3.4 min on 16 vCPUs (AMD EPYC).", "Our DFT code, r²SCAN single point with band energies (16 atoms, 392 k-points, bands at 120 k-points, spin-polarised): 38 s on 16 vCPUs (AMD EPYC).", "Our DFT code, r²SCAN single point with density of states (16 atoms, 98 k-points, 784-point k-mesh for the density of states, spin-polarised): 22 s on 16 vCPUs (AMD EPYC).", "Our DFT code, r²SCAN+SOC single point with density of states (16 atoms, 98 k-points, 784-point k-mesh for the density of states): 66 s on 16 vCPUs (AMD EPYC).", "Together these used 3.8 vCPU-hours."]}}